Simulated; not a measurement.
{"material": "amorphous SiO₂/largely crystalline HfO₂ with an oxide layer of 50% Tb and 50% Tm", "family": "dipole layers between amorphous silica and largely crystalline hafnia", "design": {"dopant": "Tb", "codopant": "Tm", "share": 50}, "added_cations_1e14_per_cm2": {"Tb": 3.63, "Tm": 3.63}, "method": "Learned potentials made this structure. NEP89 quenched the two films, and PET-MAD relaxed them, and then, with every mass set to 25 u, melted the middle of the stack at 5000 K, held it at 3200 K for 4.5 ps, cooled it to 1400 K in 9 ps and then to 100 K, and relaxed it. r²SCAN in our DFT code at 500 eV (PAW, Γ point, dipole correction) then relaxed it for up to 12 steps, towards 0.12 eV/Å. Atoms tagged 0 stayed where the potentials put them, and those tagged 2 moved as one body. The undoped stacks' and crystalline oxides' values were calculated beforehand in our DFT code, with the same PAW files. A threshold shift is the vacuum step of a blank, which is the same stack with a layer of HfO₂, less this stack's. The learned potential is poor for open 4f shells, so it melted Y in place of Tb, and only the DFT relaxation tells the two apart. There Tb is trivalent, with its 4f electrons held in the core, so their levels are left out of the gap. The learned potential is poor for open 4f shells, so it melted Lu in place of Tm, and only the DFT relaxation tells the two apart. There Tm is trivalent, with its 4f electrons held in the core, so their levels are left out of the gap.", "check_against_measurements": "This method missed its check: for six elements, differences between mean shifts were 0.32 V off, where 0.25 was allowed and predicting no change gives 0.44. That supports a large change's direction, and not its size. The other quantities are unchecked. No measured shift was compared for Tb. No measured shift was compared for Tm.", "limits": "There is no silicon channel, gate metal or fixed charge, and the layer was put at the interface by hand. The potentials have no explicit long-range electrostatics. PET-MAD's energies favour large dipoles more than r²SCAN's do, so it probably exaggerates differences between layers. The slab's free faces can set its gap. The melt's height is fixed by an assumed volume for each oxide, which the added thickness mostly repeats.", "note": "This is one small glass. Its step scatters from glass to glass by 0.6 to 1.2 V, depending on the layer, so only the mean of many is a prediction. A state's shares are as our DFT code divides it among the atoms, and another division would give other shares.", "caution": "Some of these results are doubtful; see the notes after them.", "zero_of_the_shifts": "The blank only adds HfO₂ to HfO₂, which should shift nothing, yet its vacuum step lies 0.26 ± 0.05 V from that of the stack with no layer, for an unknown cause. So the zero of these shifts is unsure by about that much, and those from the blank were mostly more negative than the measured ones.", "threshold_shift_of_all_cells_V": {"mean": -0.295, "standard_error": 0.077, "cells": 128, "mean_from_the_stack_with_no_layer": -0.03}, "r2SCAN": {"vacuum_step_hafnia_less_silica_eV": -1.013, "slab_gap_eV": 4.126, "highest_filled_state_shares": {"Si": 0.0, "O": 0.93, "Hf": 0.05, "Tb": 0.0, "Tm": 0.01}, "lowest_empty_state_shares": {"Si": 0.01, "O": 0.54, "Hf": 0.36, "Tb": 0.06, "Tm": 0.03}, "threshold_shift_V": -0.38, "largest_force_left_eV_per_angstrom": 0.094, "dopants": {"Tb": {"effective_coordination_number": 5.2, "oxygen_bond_angstrom": 2.296, "share_of_its_oxygens_on_Si": 0.3, "share_of_its_oxygens_on_Hf": 0.65}, "Tm": {"effective_coordination_number": 4.8, "oxygen_bond_angstrom": 2.152, "share_of_its_oxygens_on_Si": 0.37, "share_of_its_oxygens_on_Hf": 0.58}}, "Si_O_Si_bridges": 43, "oxygens_on_one_Si": 10, "O_O_bonds": 0}, "structure_from_the_learned_potentials": {"cell_angstrom": [10.5, 10.5, 29.0], "elements": "Si O O O O O O O O O Si Si O Si O O O O O Si O O Si Si Si O O Si O O O O O Si Si Si Si O O O Si O Si O O Si O Si O O O O O O O Si Si O O Si O Si Si O O Si O O O O O Si Hf Hf O Hf Hf O O O Hf O Hf O O O O O O O O O O O Hf Hf O O O O O O O O O O O Hf O O O Hf O Hf Hf O Hf O O Hf O Hf Hf O O Hf O O Hf O O Hf Hf O Hf O O O Hf O Hf O O Hf O O O O Tb Tm O O O O O O Tb O Tb Tm O Tm Tb Tm", "tags": "01001000000011111010000110011010001111010101011010101011001001100001111011121212221222222221112211222112122112121211121212221112211121211112122111111111111111111111", "positions_angstrom": [[1.001, 0.464, 6.132], [1.18, 9.502, 9.819], [0.733, 9.462, 5.505], [10.414, 1.648, 5.79], [2.666, 8.408, 11.626], [9.079, 9.995, 8.469], [3.467, 5.588, 7.344], [7.79, 6.24, 5.144], [2.524, 7.428, 5.518], [0.857, 7.606, 7.456], [3.625, 1.691, 6.595], [9.263, 5.832, 5.726], [3.813, 5.274, 11.544], [2.618, 9.603, 10.593], [8.964, 6.459, 14.146], [9.653, 2.698, 11.979], [8.037, 6.848, 11.037], [1.061, 4.887, 7.693], [1.697, 1.68, 18.183], [0.24, 6.236, 8.086], [2.949, 3.075, 7.082], [9.174, 3.035, 7.823], [0.988, 7.881, 5.854], [7.522, 5.806, 14.723], [2.959, 3.996, 11.133], [4.939, 6.402, 5.195], [7.831, 2.153, 5.765], [0.458, 2.997, 12.841], [10.373, 6.382, 9.641], [4.55, 7.909, 7.276], [4.968, 1.424, 10.241], [6.599, 3.22, 7.823], [0.977, 0.293, 7.737], [2.572, 4.368, 7.956], [8.912, 1.585, 11.065], [0.082, 10.434, 9.046], [9.125, 5.794, 10.513], [7.403, 9.182, 10.336], [10.41, 6.859, 5.134], [6.03, 8.174, 12.222], [3.802, 6.824, 6.31], [7.876, 2.3, 10.019], [9.294, 2.764, 6.2], [8.262, 4.75, 9.621], [5.089, 1.95, 5.928], [6.769, 7.789, 10.835], [2.784, 3.972, 9.522], [7.906, 3.385, 8.8], [1.555, 3.74, 11.898], [3.947, 0.714, 7.829], [2.75, 0.557, 11.37], [9.305, 6.053, 7.35], [10.161, 1.024, 10.159], [6.349, 5.993, 7.305], [10.418, 4.133, 13.959], [4.19, 1.269, 11.662], [7.565, 9.588, 8.799], [6.233, 4.165, 5.369], [9.878, 5.422, 11.884], [6.339, 5.727, 5.699], [6.504, 0.295, 8.574], [4.909, 0.338, 9.053], [10.25, 5.734, 13.422], [2.498, 0.951, 5.684], [7.126, 8.416, 7.78], [6.422, 2.822, 6.236], [9.533, 4.225, 5.474], [0.981, 1.786, 13.76], [5.775, 7.199, 9.657], [3.894, 2.865, 11.945], [4.054, 9.575, 9.698], [5.906, 7.376, 8.011], [1.814, 2.941, 19.734], [8.854, 3.022, 19.734], [7.488, 9.898, 15.321], [8.773, 7.11, 23.438], [5.171, 8.315, 19.709], [1.769, 8.364, 21.853], [0.035, 1.842, 20.009], [1.772, 0.389, 22.048], [3.522, 9.776, 22.337], [5.272, 8.364, 21.855], [0.128, 5.668, 18.528], [0.025, 5.96, 23.861], [3.522, 3.153, 23.808], [8.772, 5.637, 22.052], [0.022, 8.4, 23.81], [5.27, 3.114, 21.852], [7.018, 3.152, 23.807], [7.021, 8.402, 23.813], [3.523, 0.713, 23.862], [3.551, 1.823, 19.928], [3.14, 0.94, 16.096], [8.374, 1.425, 18.646], [3.522, 4.525, 22.337], [0.022, 9.775, 22.34], [5.313, 1.664, 17.969], [8.979, 9.466, 17.879], [0.023, 3.152, 23.806], [7.021, 0.713, 23.866], [1.772, 3.115, 21.852], [5.192, 9.453, 18.075], [1.537, 9.664, 18.201], [3.523, 5.962, 23.864], [3.481, 9.585, 20.194], [8.771, 8.364, 21.855], [5.274, 0.389, 22.048], [10.472, 0.534, 18.473], [0.366, 5.385, 16.398], [5.271, 5.639, 22.048], [4.852, 4.145, 17.878], [7.022, 9.775, 22.342], [8.769, 6.816, 18.248], [1.774, 7.109, 23.435], [5.11, 3.044, 19.634], [0.014, 4.356, 20.191], [4.211, 2.673, 16.402], [8.771, 0.388, 22.052], [7.067, 9.156, 20.111], [5.273, 1.86, 23.435], [0.018, 7.103, 20.054], [8.772, 1.86, 23.437], [5.271, 7.11, 23.438], [7.02, 5.963, 23.862], [3.635, 4.347, 20.215], [1.219, 0.674, 15.397], [10.286, 1.527, 16.482], [0.023, 0.712, 23.862], [1.773, 1.862, 23.435], [3.437, 7.151, 19.977], [10.409, 9.655, 20.163], [1.72, 8.281, 19.701], [7.02, 4.526, 22.337], [6.991, 3.927, 20.011], [0.023, 4.526, 22.336], [5.046, 0.622, 12.831], [1.679, 6.923, 18.207], [5.624, 6.588, 18.827], [8.907, 8.323, 19.656], [1.775, 5.64, 22.045], [2.272, 5.756, 15.42], [3.518, 8.403, 23.807], [8.771, 3.114, 21.853], [3.517, 5.769, 18.525], [6.487, 5.474, 13.564], [5.499, 2.78, 15.061], [3.615, 6.361, 16.665], [0.358, 9.47, 15.275], [9.047, 8.422, 15.887], [6.802, 10.136, 13.249], [7.873, 4.482, 15.629], [1.886, 4.412, 18.362], [1.075, 6.477, 13.836], [8.174, 0.593, 12.082], [3.723, 6.184, 14.074], [9.067, 4.15, 18.057], [4.718, 4.268, 13.665], [7.191, 6.906, 15.876], [6.946, 0.116, 17.48], [3.422, 0.292, 18.37], [2.987, 3.885, 15.286], [4.069, 7.176, 12.339], [7.079, 5.489, 17.66], [9.742, 3.626, 16.081]]}, "structure_after_r2SCAN": {"cell_angstrom": [10.5, 10.5, 29.0], "elements": "Si O O O O O O O O O Si Si O Si O O O O O Si O O Si Si Si O O Si O O O O O Si Si Si Si O O O Si O Si O O Si O Si O O O O O O O Si Si O O Si O Si Si O O Si O O O O O Si Hf Hf O Hf Hf O O O Hf O Hf O O O O O O O O O O O Hf Hf O O O O O O O O O O O Hf O O O Hf O Hf Hf O Hf O O Hf O Hf Hf O O Hf O O Hf O O Hf Hf O Hf O O O Hf O Hf O O Hf O O O O Tb Tm O O O O O O Tb O Tb Tm O Tm Tb Tm", "tags": "01001000000011111010000110011010001111010101011010101011001001100001111011121212221222222221112211222112122112121211121212221112211121211112122111111111111111111111", "positions_angstrom": [[1.001, 0.464, 6.132], [1.176, 9.488, 9.8], [0.733, 9.462, 5.505], [10.414, 1.648, 5.79], [2.66, 8.488, 11.659], [9.079, 9.995, 8.469], [3.467, 5.588, 7.344], [7.79, 6.24, 5.144], [2.524, 7.428, 5.518], [0.857, 7.606, 7.456], [3.625, 1.691, 6.595], [9.263, 5.832, 5.726], [3.712, 5.325, 11.516], [2.609, 9.635, 10.576], [8.808, 6.478, 14.06], [9.604, 2.747, 11.954], [8.014, 6.859, 11.012], [1.061, 4.887, 7.693], [1.442, 1.923, 18.119], [0.24, 6.236, 8.086], [2.949, 3.075, 7.082], [9.174, 3.035, 7.823], [0.988, 7.881, 5.854], [7.36, 5.847, 14.614], [2.891, 4.028, 11.118], [4.939, 6.402, 5.195], [7.831, 2.153, 5.765], [0.391, 3.045, 12.844], [10.36, 6.397, 9.634], [4.55, 7.909, 7.276], [4.964, 1.466, 10.21], [6.599, 3.22, 7.823], [0.977, 0.293, 7.737], [2.572, 4.368, 7.956], [8.9, 1.596, 11.062], [0.079, 10.434, 9.049], [9.098, 5.808, 10.486], [7.408, 9.196, 10.336], [10.41, 6.859, 5.134], [6.033, 8.22, 12.214], [3.802, 6.824, 6.31], [7.869, 2.293, 10.004], [9.294, 2.764, 6.2], [8.242, 4.761, 9.596], [5.089, 1.95, 5.928], [6.76, 7.812, 10.83], [2.747, 3.958, 9.513], [7.906, 3.385, 8.8], [1.504, 3.772, 11.908], [3.947, 0.714, 7.829], [2.707, 0.623, 11.276], [9.305, 6.053, 7.35], [10.154, 1.017, 10.17], [6.349, 5.993, 7.305], [10.352, 4.196, 13.952], [4.145, 1.314, 11.605], [7.565, 9.588, 8.799], [6.233, 4.165, 5.369], [9.825, 5.412, 11.854], [6.339, 5.727, 5.699], [6.504, 0.295, 8.574], [4.915, 0.35, 9.05], [10.132, 5.785, 13.385], [2.498, 0.951, 5.684], [7.126, 8.416, 7.78], [6.422, 2.822, 6.236], [9.533, 4.225, 5.474], [0.896, 1.819, 13.744], [5.761, 7.217, 9.657], [3.84, 2.901, 11.906], [4.065, 9.589, 9.711], [5.906, 7.376, 8.011], [1.561, 3.169, 19.675], [8.614, 3.239, 19.675], [7.316, 9.958, 15.338], [8.512, 7.338, 23.373], [4.923, 8.509, 19.645], [1.509, 8.592, 21.788], [-0.214, 2.061, 19.961], [1.512, 0.618, 21.983], [3.261, 10.004, 22.272], [5.011, 8.592, 21.79], [-0.114, 5.891, 18.457], [-0.236, 6.188, 23.796], [3.261, 3.382, 23.743], [8.512, 5.866, 21.987], [-0.239, 8.628, 23.745], [5.01, 3.342, 21.787], [6.757, 3.38, 23.742], [6.761, 8.631, 23.748], [3.263, 0.941, 23.797], [3.286, 2.045, 19.887], [2.932, 1.048, 16.088], [8.146, 1.656, 18.56], [3.262, 4.753, 22.272], [-0.239, 10.003, 22.275], [5.082, 1.841, 17.986], [8.758, 9.676, 17.851], [-0.238, 3.38, 23.741], [6.76, 0.941, 23.801], [1.512, 3.343, 21.787], [4.919, 9.627, 18.007], [1.274, 9.884, 18.13], [3.262, 6.191, 23.799], [3.224, 9.788, 20.137], [8.51, 8.593, 21.79], [5.013, 0.617, 21.983], [10.218, 0.757, 18.425], [0.135, 5.586, 16.329], [5.01, 5.867, 21.984], [4.603, 4.33, 17.815], [6.761, 10.003, 22.277], [8.525, 7.056, 18.113], [1.513, 7.338, 23.37], [4.855, 3.254, 19.588], [-0.245, 4.584, 20.127], [3.977, 2.795, 16.395], [8.51, 0.616, 21.988], [6.812, 9.396, 20.023], [5.012, 2.088, 23.37], [-0.25, 7.316, 19.984], [8.511, 2.089, 23.372], [5.011, 7.338, 23.373], [6.76, 6.192, 23.797], [3.383, 4.568, 20.15], [1.022, 0.695, 15.389], [10.072, 1.608, 16.396], [-0.238, 0.941, 23.797], [1.512, 2.09, 23.37], [3.187, 7.362, 19.916], [10.149, 9.87, 20.108], [1.464, 8.498, 19.642], [6.76, 4.754, 22.272], [6.743, 4.135, 19.931], [-0.238, 4.754, 22.271], [4.982, 0.65, 12.778], [1.432, 7.148, 18.16], [5.392, 6.78, 18.773], [8.656, 8.538, 19.597], [1.514, 5.868, 21.98], [2.089, 5.881, 15.356], [3.257, 8.632, 23.742], [8.51, 3.342, 21.788], [3.275, 5.981, 18.468], [6.323, 5.528, 13.447], [5.306, 2.835, 15.096], [3.362, 6.58, 16.611], [0.15, 9.502, 15.255], [8.848, 8.452, 15.957], [6.746, 10.168, 13.243], [7.688, 4.53, 15.532], [1.635, 4.638, 18.302], [0.925, 6.594, 13.768], [8.159, 0.617, 12.084], [3.586, 6.221, 14.046], [8.84, 4.36, 17.994], [4.567, 4.293, 13.647], [6.977, 6.953, 15.743], [6.716, 0.273, 17.435], [3.18, 0.494, 18.338], [2.786, 4.0, 15.278], [4.063, 7.216, 12.34], [6.832, 5.634, 17.59], [9.574, 3.748, 16.056]]}, "notes_on_the_results": {"known_limit": "Where our DFT code holds a lanthanide's 4f shell in the core, it uses pslibrary's PAW files with an added f projector. That projector was set by agreement with VASP, so a repeat in VASP isn't wholly independent. "}, "run_times": ["melt and quench of 2 cells with the learned potential PET-MAD, 64 runs (164 atoms): 1,967 to 5,433 s each on 4 vCPUs (AMD EPYC, Intel Xeon).", "r²SCAN relaxation in our DFT code, 128 runs (164 atoms): 155 to 978 s each on 16 vCPUs (AMD EPYC, Intel Xeon).", "HSE06 single point in our DFT code, 4 runs (164 atoms): 608 to 1,750 s each on 16 vCPUs (AMD EPYC, Intel Xeon)."]}